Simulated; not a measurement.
{"formula": "Li2Ca2US6", "space_group": "C2/m", "property": "spin–orbit splittings at the band edges", "method": {"name": "r²SCAN with spin–orbit coupling", "program": "dft", "known_error": "In our tests on 11 semiconductors with no atom heavier than tellurium, r²SCAN's split-off energies were typically 5% under the measured ones (in Carrier and Wei, arXiv:cond-mat/0403409), while its gaps are usually too narrow, and its spin splittings have had only one test against measurement (Sakano et al., arXiv:1205.3005)."}, "notes": ["The bands, and so the gap, were made self-consistent with spin–orbit coupling, with no atom moved.", "The crystal has an inversion, which with time reversal keeps every level twofold, so no band's spins are split.", "Coordinates of k are in the reciprocal axes of the conventional cell.", "The remaining notes are on the crystal's structure and ground state.", "The gap in r²SCAN is typically 20 to 30% too narrow, by our tests.", "With spin–orbit coupling a gap in r²SCAN is usually too narrow, so it needn't be nearer the real one than the gap without."], "values": {"r²SCAN_gap_without_the_coupling_eV": 1.21, "r²SCAN_gap_with_the_coupling_eV": 1.09, "valence_top_at": "zone-boundary point k = (0, 1, 0.5)", "conduction_bottom_at": "Γ", "valence_spin_splitting_meV": 0, "valence_spin_splitting_coefficient_α_eV_Å": 0, "conduction_spin_splitting_meV": 0, "conduction_spin_splitting_coefficient_α_eV_Å": 0}, "structure": {"cell": {"a": 6.929, "b": 11.881, "c": 6.439, "beta": 107.15}, "sites": [["Li", "4g", 0, 0.1408, 0], ["Ca", "4h", 0, 0.3343, 0.5], ["U", "2c", 0, 0, 0.5], ["S", "4i", 0.2343, 0, 0.2599], ["S", "8j", 0.2149, 0.1545, 0.7386]], "relaxed_in": "r²SCAN", "starting_structure": "a calculated one from the Alexandria database"}, "ground_state": {"method": "r²SCAN", "program": "dft", "energy_above_hull_meV_per_atom": 64, "magnetic_order": "none"}, "notes_on_the_results": {"notes": ["Without the coupling, neither edge is a threefold level that lies clear of the other bands, so no split-off energy is given."]}, "run_times": {"this_property": ["r²SCAN+SOC single point with band energies (11 atoms, 36 k-points, with a search for the band edges over many further k-points): 6 s on 16 vCPUs (AMD EPYC)."]}}